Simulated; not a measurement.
{"formula": "ScNi2B2", "space_group": "C2/c", "property": "plasma frequency and Fermi velocity", "method": {"name": "r²SCAN", "program": "The DFT code and BoltzTraP2 26.3.1", "known_error": "In our tests on 28 metals, its plasma frequencies missed the measured ones by 13% in the median and were mostly too high, most of all in the magnets Fe and FeSn, at 1.7 and 2.6 times the measured."}, "notes": ["BoltzTraP2 interpolated the bands from 1340 irreducible k-points. The sums over the Fermi surface are at 300 K, without spin–orbit coupling. The plasma frequency is Drude's, unscreened. All electrons are taken to have one mean free path λ, which isn't calculated. Correlations that make electrons heavier are left out."], "caution": "The crystal's structure or ground state is in some doubt; see the notes after the results.", "values": {"plasma_frequency_eV": 3.34, "rms_fermi_velocity_1e5_m_per_s": 2.96, "resistivity_times_mean_free_path_1e-16_ohm_m2": 14.4, "lowest_plasma_frequency_eV": 2.72, "highest_plasma_frequency_eV": 3.74, "resistivity_times_mean_free_path_along_best_axis_1e-16_ohm_m2": 12.8, "resistivity_times_mean_free_path_along_worst_axis_1e-16_ohm_m2": 18.6}, "structure": {"cell": {"a": 8.219, "b": 4.852, "c": 6.836, "beta": 126.27}, "sites": [["Sc", "4e", 0, 0.1324, 0.25], ["Ni", "8f", 0.179, 0.3461, 0.7978], ["B", "8f", 0.1, 0.4189, 0.0177]], "relaxed_in": "r²SCAN", "starting_structure": "a guess, made by putting other elements into another crystal's structure, and relaxing or resizing it with learned potentials"}, "ground_state": {"method": "r²SCAN", "program": "dft", "energy_above_hull_meV_per_atom": 50, "magnetic_order": "none"}, "notes_on_the_results": {"notes": ["The plasma frequency is 3.74 eV along b, 3.46 at 14° from the normal to the bc plane and 2.72 at 14° from c, with a root mean square of 3.34. On their own k-mesh, these sums have 0.53 states per eV and atom at the Fermi level.", "The resistivity times λ is 12.8 × 10⁻¹⁶ Ω m² along b, 13.1 at 9° from the normal to the bc plane and 18.6 at 9° from c, with a harmonic mean of 14.4.", "The remaining notes are on the crystal's structure and ground state.", "Another structure of this formula, one from Alexandria in space group I4/mmm, lies 33 meV per atom below the crystal."]}, "run_times": {"this_property": ["r²SCAN single point with band energies, 5 runs (10 atoms, 384 k-points): from 7 s to 18 s (both of those: bands at 320 k-points) on 16 vCPUs, summing to 57 s.", "BoltzTraP2, band interpolation and Boltzmann transport, 3 runs (10 atoms, 5 bands): from 5 s (196 irreducible k-points) to 8 s (1,340 irreducible k-points) on 4 vCPUs (Intel Xeon), summing to 18 s.", "Together these used 16 vCPU-minutes."]}}